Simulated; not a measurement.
{"conductor": "CuAl2 (θ phase)", "boundary": "(112)[1-10] symmetric tilt boundary", "disorientation_deg": 59, "guest": "Ti in place of Cu", "series": ["The resistance that guests add to the (112)[1-10] symmetric tilt boundary of CuAl2 (θ phase)", "The resistance that Ti adds to conductors' grain boundaries"], "method": "Landauer transmission at zero bias between two semi-infinite perfect crystals, from plane-wave PAW DFT in our DFT code, in r²SCAN, PBEsol and LAK (the meta-GGA of Lebeda, Aschebrock and Kümmel), all on one structure. The junction's potential comes from a slab of 275 atoms, with about 15 Å or more of each crystal, k-points that span 38 Å or more, a Gaussian smearing of 0.1 eV and no search for lower electronic states. Each crystal's potential comes from a bulk run of its own. The plane waves fade out smoothly around 450 eV in r²SCAN, 360 eV in PBEsol and 570 eV in LAK. The conductance per area, G, is averaged over the electrons' energies at 300 K, with the atoms at rest, and is summed over 402 inequivalent k-points in r²SCAN, which the program refined. With G₁ and G₂ the perfect crystals' ballistic conductances, the specific resistance is 1/G − (1/G₁ + 1/G₂)/2, a formula that takes the arriving electrons' directions to be randomised. 1 fΩ m² is 10⁻¹⁵ Ω m². Those sizes and methods are of the cell with 1.21 guests per nm². The clean boundary has the same cutoffs, in its own repeat.", "structure_found_by": "The clean boundary is flat, ordered and at 0 K. 14,672 trials on interatomic potentials, ranked by the learned potential PET-MAD, proposed its forms, at the crystal's own composition. r²SCAN relaxed the best in a periodic bicrystal, whose boundaries are about 12 Å apart, and this is the lowest that ended soundly, or the simplest that ties with it. It was then set between two perfect crystals at r²SCAN's lattice, which were held at the offset of that bicrystal's grains, and r²SCAN relaxed the 18 Å between them again, in a slab with about 7 Å or more of each. At 1.21 guests per nm², a learned potential proposed the guest's sites, r²SCAN relaxed 7 of them, and the lowest sound one was taken. Every cell was relaxed as a bicrystal with guests at one of its two boundaries, whose grains could part and slide, and then between perfect crystals as the clean one was. The guests are an ordered array, and not a random one. The dilute guest had no moment over 0.1 μB, so no cell has spin.", "tests": "On 15 ordered grain boundaries in 11 conductors, 25 Å of each crystal in the slab changed the resistance by at most 0.5%. Relaxing a region about 10 Å thicker around each of those boundaries changed its resistance by at most 2%. As a second code, SIESTA with TBtrans repeated 200 of our smaller ordered boundaries in PBEsol, on the same structures and by the same formula. Of those, 95 had a guest, and 183 were drawn at random. It gave no result on 2 more. Our DFT code's whole resistance differed from SIESTA's by a median 1.3%, and by at most 20%. In seven null tests, in which the guest was the host's own atom in a shaken supercell, the resistance came within 1.5% of the clean boundary's, and our margin for a real change is twice that. Without the refined run, what the guests add in the main method moved by a median 0.2% of the clean boundary's resistance, and by at most 3%, in 51 cells of 19 cases. A null test at copper's coherent twin was then 3.6% off, so without that run the margin is 7% at a boundary that reflects under a tenth.", "lab_check": "We found no usable measurement of what a known amount of an impurity adds to a boundary's resistance. On elemental metals' clean boundaries this method missed its lab check, as in earlier studies, since real polycrystals resisted up to several times as much.", "doubts": ["Some of these results are doubtful; see the notes after them."], "the_dilute_site": {"about": "In r²SCAN, PBEsol and RPBE, on r²SCAN's structures, scaled to each method's lattice, at a fixed length and at 0 K. A negative energy favours the boundary over the guest's lowest such site in the bulk. In 20 tests, twice the area moved such an energy by about 0.04 eV on average (3 to 6% of the mean size), and by 0.2 eV at most. The lab check above isn't of these energies.", "sort": "in place of Cu", "distance_from_the_boundary's_plane_A": 0.01, "segregation_energy_eV": {"r²SCAN": -1.45, "PBEsol": -1.25, "RPBE": -1.15}}, "by_coverage": [{"guests_per_nm2": 1.21, "guests'_spacing_along_their_rows_and_between_those_A": [9.8, 8.5], "doubts": ["Some of these results are doubtful; see the notes after them."], "results": {"r²SCAN": {"specific_resistance_fOhm_m2": 0.793, "conductance_per_fOhm_m2": 0.5562, "perfect_crystal's_ballistic_conductance_per_fOhm_m2": 0.995, "percent_of_channels_reflected": 44.1, "program's_estimate_of_the_k_sum's_error_in_the_conductance_percent": 0.9}, "PBEsol": {"specific_resistance_fOhm_m2": 0.731, "conductance_per_fOhm_m2": 0.5869, "perfect_crystal's_ballistic_conductance_per_fOhm_m2": 1.03, "percent_of_channels_reflected": 42.9, "program's_estimate_of_the_k_sum's_error_in_the_conductance_percent": 0.9}, "LAK": {"specific_resistance_fOhm_m2": 0.816, "conductance_per_fOhm_m2": 0.5427, "perfect_crystal's_ballistic_conductance_per_fOhm_m2": 0.974, "percent_of_channels_reflected": 44.3, "program's_estimate_of_the_k_sum's_error_in_the_conductance_percent": 0.9}}, "clean_boundary's_specific_resistance_fOhm_m2": {"r²SCAN": 0.588, "PBEsol": 0.516, "LAK": 0.612}, "added_resistance_fOhm_m2": {"r²SCAN": 0.205, "PBEsol": 0.215, "LAK": 0.204}, "added_as_percent_of_the_clean": {"r²SCAN": 35, "PBEsol": 42, "LAK": 33}, "agreement": "All 3 methods with a value have it raise the resistance, by 33% to 42%.", "in_r²SCAN": {"guest's_neighbours_within_1.25_times_its_shortest_bonds_A": {"Cu": [2.56, 2.97, 3.0], "Al": [2.62, 2.7, 2.72, 2.76, 2.78, 2.8, 2.82, 2.87, 2.89]}, "widening_over_the_clean_boundary_A": 0.07, "grains'_slide_from_the_start_A": 0.1, "largest_change_in_a_distance_under_3.5_A_from_the_start_A": 0.11, "guest's_Bader_charge_e": "left out, as the program doubted its basins"}, "notes_on_the_results": {"doubts": ["In r²SCAN and PBEsol and LAK this cell or the clean one lacks the second, refined self-consistent run, so their difference is less sure."]}}], "the_boundary": {"about": "In r²SCAN, for the clean boundary in the periodic bicrystal. A bond joins unlike atoms within 3.2 Å. An atom is disturbed if its neighbours lie, as a root mean square, over a tenth of the shortest bond from their places in either grain. So small an energy is sensitive to the k-points. ", "lattice_constants_A": [6.001, 6.001, 4.8], "energy_J_m2": 0.232, "excess_volume_A3_per_A2": 0.06, "repeat's_area_A2": 82.8, "the_boundary's_plane_is": "no mirror or glide plane", "disturbed_atoms_per_nm2": 41.1, "net_bonds_missing_per_nm2": -7.3, "shortest_distances_A": {"bicrystal": {"Al–Al": 2.61, "Al–Cu": 2.39, "Cu–Cu": 2.39}, "bulk": {"Al–Al": 2.7, "Al–Cu": 2.56, "Cu–Cu": 2.4}}}, "structure_at_1.21_guests_per_nm2": {"guest's_place_among_the_atoms_between_counted_from_0": 50, "repeat_in_the_plane_A": [[8.4873, 4.8752, 0.0], [0.0, 9.7504, 0.0]], "lower_crystal": {"fills_the_heights_below_A": 3.464, "vectors_A": [[0.0, 4.8752, 0.0], [-8.4873, 0.0, 0.0], [4.2436, -1.1814, 2.089]], "atoms_A": [["Cu", 3.229, 4.833, 5.885], ["Cu", 3.229, 3.652, 7.974], ["Al", 1.107, 8.447, 6.55], ["Al", 5.351, 4.913, 7.309], ["Al", 3.999, 7.271, 5.885], ["Al", 2.458, 6.09, 7.974]]}, "atoms_between_A": [["Cu", 3.229, 10.896, 3.791], ["Al", 2.467, 3.584, 3.793], ["Cu", 3.231, 6.017, 3.793], ["Al", 2.458, 8.454, 3.786], ["Cu", 7.471, 10.899, 3.786], ["Al", 8.24, 13.336, 3.781], ["Cu", 7.477, 6.027, 3.778], ["Al", 8.249, 8.464, 3.775], ["Al", 5.353, 4.76, 4.455], ["Al", 5.346, 9.635, 4.454], ["Al", 1.113, 6.114, 5.209], ["Al", 1.108, 1.243, 5.217], ["Cu", 7.471, 9.746, 5.865], ["Al", 6.701, 12.174, 5.878], ["Cu", 7.469, 4.855, 5.857], ["Al", 6.714, 7.295, 5.856], ["Cu", 3.234, 4.843, 5.895], ["Al", 3.986, 7.279, 5.883], ["Cu", 3.227, 9.718, 5.876], ["Al", 3.992, 2.405, 5.889], ["Al", 1.091, 8.462, 6.509], ["Al", 1.114, 3.594, 6.516], ["Al", 5.36, 4.924, 7.292], ["Al", 5.332, 9.838, 7.293], ["Al", 8.281, 6.153, 7.908], ["Cu", 7.479, 8.558, 7.922], ["Cu", 7.489, 13.408, 7.959], ["Al", 2.437, 10.99, 7.953], ["Cu", 3.192, 8.516, 7.959], ["Al", 2.434, 6.091, 7.978], ["Al", 8.251, 11.035, 7.982], ["Cu", 3.228, 3.647, 8.004], ["Al", 5.341, 7.291, 8.573], ["Al", 5.356, 12.177, 8.678], ["Al", 1.107, 3.812, 9.346], ["Al", 1.08, 8.66, 9.363], ["Al", 6.692, 9.833, 9.869], ["Al", 6.802, 5.018, 9.865], ["Al", 3.819, 9.69, 10.008], ["Al", 3.976, 4.864, 10.023], ["Cu", 7.476, 7.417, 10.086], ["Cu", 3.178, 7.278, 10.103], ["Cu", 3.211, 2.401, 10.139], ["Cu", 7.343, 12.244, 10.273], ["Al", 1.065, 6.215, 10.97], ["Al", 1.115, 1.376, 11.003], ["Al", 5.373, 6.831, 11.283], ["Al", 5.152, 11.37, 11.483], ["Al", 8.485, 8.737, 11.87], ["Al", 0.015, 8.802, 11.906], ["Ti", 5.739, 4.184, 12.112], ["Cu", 6.035, 9.102, 12.168], ["Cu", 3.266, 5.867, 12.317], ["Al", 3.116, 8.341, 12.314], ["Al", 3.048, 3.246, 12.432], ["Al", 7.363, 11.185, 12.986], ["Al", 7.374, 6.167, 13.118], ["Cu", 1.053, 7.369, 13.628], ["Cu", 0.982, 2.482, 13.652], ["Cu", 5.139, 7.262, 13.711], ["Al", 1.507, 4.967, 13.887], ["Cu", 5.103, 12.197, 13.879], ["Al", 1.705, 9.876, 13.909], ["Al", 4.432, 9.844, 14.019], ["Al", 4.282, 4.92, 14.291], ["Al", 7.235, 8.658, 14.499], ["Al", 7.229, 13.537, 14.556], ["Al", 3.046, 7.27, 15.216], ["Al", 2.996, 2.377, 15.276], ["Cu", 0.903, 8.51, 15.863], ["Al", 0.123, 6.137, 15.891], ["Cu", 0.861, 3.652, 15.9], ["Al", 0.151, 1.23, 15.897], ["Cu", 5.149, 8.48, 15.94], ["Al", 5.948, 10.969, 15.989], ["Al", 5.994, 6.127, 16.034], ["Cu", 5.161, 3.595, 16.069], ["Al", 3.024, 9.775, 16.614], ["Al", 3.006, 4.938, 16.668], ["Al", 7.26, 8.44, 17.374], ["Al", 7.295, 13.314, 17.39], ["Cu", 0.905, 9.702, 18.001], ["Al", 1.652, 7.27, 18.003], ["Cu", 0.894, 4.827, 18.011], ["Al", 1.65, 2.39, 18.003], ["Cu", 5.147, 9.7, 18.037], ["Al", 4.369, 7.269, 18.05], ["Cu", 5.141, 4.83, 18.086], ["Al", 4.35, 12.124, 18.087], ["Al", 7.263, 10.968, 18.69], ["Al", 7.271, 6.089, 18.71], ["Al", 3.013, 4.735, 19.483], ["Al", 3.018, 9.616, 19.439], ["Cu", 5.139, 6.01, 20.139], ["Al", 5.925, 3.561, 20.149], ["Cu", 5.145, 10.87, 20.131], ["Al", 5.916, 8.436, 20.131], ["Cu", 0.897, 5.999, 20.109], ["Al", 0.132, 3.555, 20.117], ["Cu", 0.899, 1.119, 20.114], ["Al", 0.137, 8.438, 20.114], ["Al", 3.018, 2.363, 20.811], ["Al", 3.016, 7.258, 20.808]], "upper_crystal": {"fills_the_heights_above_A": 21.165, "vectors_A": [[0.0, -4.8752, 0.0], [8.4873, 0.0, 0.0], [-4.2436, 1.1814, 2.089]], "atoms_A": [["Cu", 5.14, 14.561, 18.032], ["Cu", 5.14, 15.742, 20.121], ["Al", 7.262, 10.947, 18.697], ["Al", 3.019, 14.481, 19.456], ["Al", 4.37, 12.123, 18.032], ["Al", 5.911, 13.305, 20.121]]}}, "notes_on_the_results": {"doubts": ["Its disturbed atoms lie in separate layers, or spread over more than 9 Å, so it may include a fault beside the named boundary, and its values are those of the whole.", "Few or none of the search's random starts led straight to this form, so a lower one may well exist."]}, "run_times": ["r²SCAN relaxation between two leads, in our DFT code (179 atoms): 13 s on one H200.", "r²SCAN relaxation of a bicrystal and its third vector, in our DFT code, 2 runs (138 atoms): 53 to 86 s each on 32 vCPUs (AMD EPYC, Intel Xeon).", "r²SCAN relaxation between two leads, in our DFT code (179 atoms): 194 s on 32 vCPUs (AMD EPYC).", "r²SCAN transmission in our DFT code, 2 runs (275 atoms): 3,441 to 11,443 s each on 32 vCPUs (AMD EPYC, Intel Xeon).", "PBEsol transmission in our DFT code (275 atoms): 4,179 s on 32 vCPUs (Intel Xeon).", "LAK transmission in our DFT code (275 atoms): 16,268 s on 32 vCPUs (AMD EPYC).", "PBEsol transmission in our DFT code (275 atoms): 301 s on one H100.", "LAK transmission in our DFT code (275 atoms): 427 s on one H100."]}